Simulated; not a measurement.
{"formula": "RhSeF", "space_group": "P3m1", "property": "relaxed structure and formation energy", "method": {"name": "r²SCAN+rVV10", "program": "dft", "known_error": "On layered crystals in our tests, it missed measured formation enthalpies by 0.08 eV per atom and volumes by 1.9% on average; but in 131 F-rich crystals, r²SCAN+rVV10, mostly without a U, made every volume smaller than the measured one, by 6% on average. Its competing phases and elements may have used any of our builds. Put on one zero, their energies agreed within 0.13 meV per atom in nine of ten, but about one magnetic run in fifty ended in another state."}, "notes": ["A learned potential took the relaxation's first steps, and DFT finished it. No distortion of lower symmetry was looked for, except any that an order of spins or orbitals brings, so the crystal may be unstable against one.", "The hull is built from a list of measured and predicted phases of these elements, in the same method. Most of those were relaxed by a learned potential and then loosely by DFT, which in a few left the potential's cell as it was.", "In our tests the cohesive energies of 22 transition metals missed by 0.4 eV per atom on average, and a compound carries its elements' errors in proportion.", "The formation energy is relative to fcc Rh, trigonal Se and F₂ molecules.", "Our list of phases has no other structure of this formula, so none was compared."], "caution": "Some of these results are doubtful; see the notes after them.", "structure": {"cell": {"a": 3.394, "c": 4.834}, "sites": [["Rh", "1a", 0, 0, 0], ["Se", "1b", "1/3", "2/3", 0.2677], ["F", "1c", "2/3", "1/3", 0.7602]], "relaxed_in": "r²SCAN+rVV10", "before_relaxation": {"source": "a calculated one from the Open Quantum Materials Database", "space_group": "P3m1", "cell": {"a": 3.395, "c": 4.876}, "sites": [["Rh", "1a", 0, 0, 0], ["Se", "1b", "1/3", "2/3", 0.268], ["F", "1c", "2/3", "1/3", 0.7491]]}}, "values": {"formation_energy_eV_per_atom": -1.138, "energy_above_hull_meV_per_atom": 0, "cohesive_energy_eV_per_atom": 4.27, "band_gap_eV": 1.0, "gap_is_direct": false, "least_direct_gap_eV": 1.81, "density_g_per_cm3": 6.92, "volume_Å3_per_atom": 16.08, "magnetic_order": "none", "dimensions_of_bonding": 2, "is_polar": true, "nearest_neighbours_Å": {"Rh–F": 2.28, "Rh–Se": 2.35}, "neighbours": {"Rh": "3 F at 2.28 Å and 3 Se at 2.35 Å [RhF₃Se₃ octahedron, uneven bonds, angles 85 to 96°]", "Se": "3 Rh at 2.35 Å", "F": "3 Rh at 2.28 Å"}, "shortest_distances_of_other_pairs_Å": {"Rh–Rh": 3.39}, "lowest_mixture_of_other_formulas": [{"formula": "Rh2Se3", "space_group": "Pbcn", "share_of_atoms": 0.556, "formation_energy_eV_per_atom": -0.523, "structure_is_from": "the Materials Project"}, {"formula": "RhF3", "space_group": "R-3c", "share_of_atoms": 0.444, "formation_energy_eV_per_atom": -1.832, "structure_is_from": "the Materials Project"}], "energy_above_that_mixture_meV_per_atom": -33}, "notes_on_the_results": {"notes": ["Through its 3 Se and 3 F, Rh shares edges with 6 Rh.", "The strongest bonds, judged by their lengths, form layers, and the shortest contact between those is Se–F at 3.08 Å.", "The relaxed crystal is itself among the listed phases, one from OQMD.", "No moments survive from a start with parallel spins.", "The band gap is indirect, from Γ to K. The least direct gap lies at K.", "In our tests on compounds of Rh, Ir, Pd, Pt or Au with oxygen or a halogen, so narrow a gap in r²SCAN+rVV10 was typically 45 to 65% narrower than HSE06's, which may itself be too wide."]}, "run_times": {"relaxation_and_ground_state": ["The learned potential PET-MAD, first guess at the structure, which DFT may not use (3 atoms): 10 s on 4 vCPUs (Intel Xeon).", "r²SCAN+rVV10 single point, 2 runs (3 atoms): 4 s (240 k-points, spin-polarised) and 7 s (1,152 k-points) on 4 vCPUs (AMD EPYC).", "r²SCAN+rVV10 relaxation, 3 runs (3 atoms): from 5 s (240 k-points, 8 steps) to 8 s (972 k-points, 2 steps) on 4 vCPUs (AMD EPYC), summing to 19 s.", "r²SCAN+rVV10 single point with band energies, 2 runs (3 atoms, 486 k-points): 5 s (bands at 8 k-points) and 8 s (bands at 285 k-points) on 4 vCPUs (AMD EPYC).", "Together these used 3.5 vCPU-minutes."]}}